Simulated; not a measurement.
{"formula": "CeHf3O8", "space_group": "P-1", "property": "point defect", "of": {"defect": "Nb on Ce's site"}, "method": {"name": "r²SCAN supercell at one k-point, searched from several starting structures in PBEsol, corrected for its size, and set against HSE06's band edges", "program": "VASP 6.6.1, with our DFT code for the band edges and the permittivity, and pydefect 0.10.1 for the correction", "known_error": "Twenty donors' levels were 0.15 eV from measured ones on average, but the seven deeper than 0.1 eV were 0.4 off and the worst 1.4; formation energies were 0.5 eV off for Schottky and Frenkel pairs, nearly all in halides, and a like calculation of neutral oxygen vacancies was 0.8 eV off."}, "notes": ["Charges from +1 to −1 were calculated, in a supercell of 96 atoms whose images lie 10.9 Å apart. There, at one mean-value k-point, away from Γ, VASP relaxed ten defect structures with PBEsol, and then, with r²SCAN, the best at each charge that the defect held. A relaxation stops, often at its first step in the second functional, once it is predicted to gain under 4 meV more in the first or 8 meV in the second, and that gain is counted. One that runs out of steps may have up to 50 meV left. The size correction (after Kumagai and Oba) uses a static permittivity of 20 to 31 by axis.", "The band edges are HSE06's, by our DFT code, 3.9 eV apart. Aligned by the mean electrostatic potential, HSE06's valence-band top lies 0.66 eV below r²SCAN's, and its conduction-band bottom 0.93 eV above r²SCAN's, whose gap is 2.34 eV with the supercell's settings. These values leave out spin–orbit coupling, which narrows the ground state's gap by 0.09 eV. Unless it is said below, a deep level stays put while those edges move, so its depth changes by that edge's shift.", "Only the nearest neighbours are listed, so longer bonds may be left out.", "The remaining notes are on the crystal's structure and ground state.", "The gap in r²SCAN is typically 20 to 30% too narrow, by our tests."], "caution": "Some of these results are doubtful; see the notes after them.", "structure": {"cell": {"a": 5.239, "b": 5.429, "c": 10.404, "alpha": 89.47, "beta": 88.98, "gamma": 82.34}, "sites": [["Ce", "2i", 0.2369, 0.2131, 0.2633], ["Hf", "2i", 0.2225, 0.7101, 0.4822], ["Hf", "2i", 0.2289, 0.2222, 0.7698], ["Hf", "2i", 0.2333, 0.7095, 0.9865], ["O", "2i", 0.0119, 0.4838, 0.1216], ["O", "2i", 0.0455, 0.9601, 0.1212], ["O", "2i", 0.0505, 0.465, 0.6238], ["O", "2i", 0.065, 0.9808, 0.6203], ["O", "2i", 0.4281, 0.9067, 0.8629], ["O", "2i", 0.4434, 0.8539, 0.3464], ["O", "2i", 0.4483, 0.3687, 0.4094], ["O", "2i", 0.4683, 0.3985, 0.8906]], "relaxed_in": "r²SCAN", "starting_structure": "an ordered model of a disordered alloy, made by putting other elements into a structure from the Materials Project or the Crystallography Open Database and relaxing it with the learned potential PET-OMat"}, "values": {"stable_charges": null, "transition_levels": null}, "ground_state": {"method": "r²SCAN", "program": "our DFT code", "energy_above_hull_meV_per_atom": 62, "magnetic_order": "none"}, "notes_on_the_results": {"notes": ["The defect's levels aren't settled, since at a charge of −1 a run didn't finish or didn't settle.", "The study goes on without counting those runs of the defect, so none of the numbers below is settled. That leaves no calculated state at a charge of −1, though one there may be stable. It may lie far lower, so any formation energy below may be far too high, and any charge beyond those that were calculated is a guess. As the Fermi level rises through the gap, the defect's charge goes from +1 to 0. (+1/0) lies 3.05 eV above the valence-band top and 0.87 eV below the conduction-band bottom: its electron traps itself on a single Ce (one with 8 O neighbours). That comes from the closed shell's own orbital, counted from the band edge, which avoids the self-interaction that spreads such a carrier. This level moves with that edge, so HSE06's shift is no part of its depth.", "At a charge of +1, it has 7 O at 1.92 to 2.29 Å, where Ce had 7 O at 2.14 to 2.44 Å. At a charge of 0 the defect has the trapped electron. 98% of its orbital is on one Ce. The Ce's 8 bonds to O, of 2.15 to 3.33 Å, change by between −0.02 and +0.10 Å.", "Formation energy, not settled: −0.62 eV with the Fermi level in mid-gap (−2.58 eV at the valence-band top and 0.47 eV at the conduction-band bottom), under the conditions of growth that favour the defect most, with chemical potentials, counted from the elements at 0 K, of −5.39 eV for Nb and −7.38 eV for Ce, in equilibrium with solid CeO₂ from the Materials Project and solid CeNbO₄ from the Materials Project. Where the energy is below zero, the defect would form until it had moved the Fermi level. These energies put the crystal 62 meV per atom above its competing phases of other formulas, so it is taken as level with them, which narrows the chemical potentials' range or fixes them.", "At a charge of 0 the defect can capture a hole from the valence-band top, which frees 3.05 eV. Its luminescence isn't settled, since its levels aren't, so these numbers are only for information. The atoms then move, by 1.5 amu^½ Å in mass-weighted distance, and give 0.64 eV to phonons, so the emission peaks at 2.41 eV. Of that relaxation, 0.26 eV is the correction for the cell's size, mostly for the ions' polarisation beyond it. The motion and its forces are only those within the cell. By the forces that set off that motion, the phonons' mean energy is 71 meV, and so the Huang–Rhys factor is 9.0. That makes the band 0.50 eV wide at half its height in the cold, and 0.53 eV at 300 K. The two states' parabolas cross 2.3 eV up, which is the classical barrier to capture without light. Any error in HSE06's gap passes into these energies.", "At a charge of −1 at least one starting structure didn't settle, or rearranged the whole cell, and is left out. Where Nb has a partly filled d or f shell, its levels are less sure, since r²SCAN misplaces such a shell. Much of the conduction-band bottom lies on Ce, whose 4f levels r²SCAN misplaces, so the defect's levels are less sure than usual. At a charge of −1 the extra electrons spread widely from each of the search's usual starting structures that settled in PBEsol, whose conduction band lies too low. A DX centre isn't ruled out."]}, "run_times": {"this_property": ["Our DFT code, r²SCAN single point (24 atoms, 40 k-points): 22 s on 4 vCPUs (AMD EPYC 9R45).", "Our DFT code, HSE06 single point with band energies (24 atoms, 50 k-points, bands at 3 k-points): 9.1 min on 16 vCPUs (AMD EPYC).", "Our DFT code, r²SCAN single point with band energies (24 atoms, 64 k-points, bands at 4 k-points): 18 s on 16 vCPUs (AMD EPYC).", "Our DFT code, r²SCAN DFPT Γ-point phonons, permittivity and Born charges with their ground state (24 atoms, 50 k-points, 72-point k-mesh for the field's response in a reduced basis): 28 min on 16 vCPUs (AMD EPYC).", "pydefect, finite-size charge corrections, 15 runs: 2 to 3 s each on 4 vCPUs, summing to 35 s.", "Its runs, timed or not, include those on the perfect crystal, and any on an element, but not those behind its hull of competing phases."]}}